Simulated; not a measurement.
{"material": "A free film of anatase (I4₁/amd) TiO2 with (112) faces, 6 layers of cations thick, at its crystal's own lattice, with 2 × (H2O taken up) on each face of the cell", "series": ["A free film of anatase (I4₁/amd) TiO2 with (112) faces, 6 layers of cations thick, at its crystal's own lattice, with both faces ended alike. What changes is the ending.", "A free film of anatase (I4₁/amd) TiO2 with (112) faces, 6 layers of cations thick, at its crystal's own lattice, with n × (H2O taken up) on each face of the cell. What changes is the number n."], "method": "Plane-wave PAW DFT in VASP 6.6.1, with static nuclei and a 600 eV cutoff, on a neutral periodic film of Ti12O28H8 with 14 Å of vacuum and a dipole correction. It was cut from the crystal's r²SCAN+rVV10 structure (indexed on a cell of 3.775, 3.775 and 9.530 Å at 90.0°, 90.0° and 90.0°), with a face of 5.338 × 5.462 Å at 90.0°. Energies are on a 2×2 k-mesh that is shifted off Γ. Levels are on a 2×2 one with Γ, which can miss a band's edge, and so are HSE06's energies, as differences from r²SCAN+rVV10's. One-shot HSE06 is HSE06's energy and levels on r²SCAN+rVV10's orbitals, without self-consistency. There is no vibrational energy, substrate or electrode. The learned potential PET-MAD, with an electrostatic term of ours, relaxed 543 arrangements of a face on 1 cut of the crystal, with the inside held, and then 48 whole films. With its steps, r²SCAN+rVV10 relaxed 3 structures, and this is the lowest that keeps the phase. The others ended +0.11 and +0.12 eV from it. No larger cell was searched, and no other phase unless the film fell into it. Every atom was free, with no symmetry. The other functionals' values are single points on that structure and on its crystal's. By our own marks, a film keeps its phase if at most a twentieth of its middle layers' bonds break, as few are new, and as vectors they lie within 0.35 Å of the crystal's on average. A bond that moves by over 1.2 Å counts as broken.", "known_errors": ["r²SCAN+rVV10's adsorption energies of water, with no vibrations, against 10 heats measured on oxides' powders: 39% off on average (our mark is 25%), and 10 are too large in size; the changes between them are 59% off (mark 50%), and 26 of 33 go the right way. This missed our marks.", "r²SCAN+rVV10's adsorption energies of water and ammonia, with no vibrations, against 6 from thermal desorption off single faces of TiO2 and MgO: 24% off on average (our mark is 25%), and 5 are too large in size; the changes between them are 40% off (mark 50%), and 6 of 6 go the right way. This met our marks.", "r²SCAN+rVV10's surface energies with water, against 7 measured on powders: 62% off on average (our mark is 25%), and 0 are too large in size; the changes between them are 92% off (mark 50%), and 13 of 17 go the right way. This missed our marks.", "The crystals' ionisation energies in HSE06, one-shot or self-consistent, against 9 from photoemission on oxides and GaN: 7% off on average (our mark is 10%), and 3 are too large in size; the changes between them are 71% off (mark 50%), and 24 of 27 go the right way. This missed our marks.", "A search with twice the effort, from another seed, found a lower form, by over 0.02 J/m², in 3 of 34 films with an ending or moved ions that keep their phase. The largest gain was 0.09 J/m², or 8% of their mean surface energy.", "The records give the forms so found, but a film with no such start may have missed as much.", "With hydrogen on the faces, the levels depend on which of several nearly tied arrangements is lowest. In 33 of our first 94 watered films with several forms, those within 0.1 eV of each other differed by over 0.5 eV in the vacuum's step, and by up to 1.9 eV, or 30% of an ionisation energy.", "In PBEsol, Quantum ESPRESSO's energies for each area differ from VASP's by 1.1% on average, in 82 of our bare films.", "On average over the 83 of our bare TiO2 films that had both, one-shot HSE06 differs from self-consistent HSE06 by 1.2% in the energy for each area, -0.04 eV (-0.4%) in the ionisation energy and +0.40 eV (+10.1%) in the gap.", "All these functionals put the anatase, brookite and α-PbO₂-type crystals under rutile, but calorimetry has the first two 27 and 7 meV per cation over it (Ranade et al., 2002), so comparisons of TiO2's phases are biased against rutile."], "thickness_at_the_crystal's_density_nm": 1.4, "r²SCAN+rVV10_phase": "Of the 36 bonds that its middle has as cut, it has broken 0, and it has made 0 new. As vectors they lie 0.04 Å from the crystal's. The coordination there is 6.0. So it keeps its phase.", "energies": {"about": "The film's energy over that of its crystal and the gases, for the area of its two faces, so it's their mean. The cell takes up 4 H2O, as free molecules at 0 K.", "surface_energy_J_per_m2": {"r²SCAN+rVV10": -0.3, "r²SCAN": -0.316, "PBEsol": -0.379, "LDA": -0.617, "one-shot HSE06": -0.212, "HSE06": -0.21}, "the_compound's_usual_phase": "rutile (P4₂/mnm)", "the_film's_energy_over_that_phase's_crystal_and_the_gases_meV_per_cation": {"r²SCAN+rVV10": -95.3, "r²SCAN": -138.3, "PBEsol": -178.3, "LDA": -223.1, "one-shot HSE06": -154.9, "HSE06": -155.4}, "its_own_crystal's_part_of_that_meV_per_cation": {"r²SCAN+rVV10": -4.3, "r²SCAN": -42.5, "PBEsol": -63.4, "LDA": -35.8, "one-shot HSE06": -90.5, "HSE06": -91.7}, "coverage": "6.86 × (H2O taken up) per nm²", "energy_of_the_change_from_the_bare_film_eV": {"for": "each (H2O taken up)", "r²SCAN+rVV10": -1.347, "r²SCAN": -1.187, "PBEsol": -1.143, "LDA": -1.552, "one-shot HSE06": -0.974, "HSE06": -0.985, "methods_agree_on_the_sign": "yes"}}, "r²SCAN+rVV10_stress": {"about": "The film's stress beyond its crystal's, as the mean of its two faces. It's positive where a face would shrink, and x is along the cell's first axis.", "surface_stress_N_per_m": {"xx": 0.04, "yy": 0.58, "xy": 0.0}}, "levels_eV": {"the_top's_vacuum_over_the_bottom's": {"r²SCAN+rVV10": -0.01, "r²SCAN": -0.01, "PBEsol": -0.01, "LDA": -0.01, "HSE06": -0.01}, "about_the_edges": "Against the vacuum beside each face. The film's own edges are its last filled and first empty levels, wherever in the film they lie. The crystal's edges are those of the bulk, placed by the mean potential at the middle layers' cations, so they leave out surface states and confinement.", "the_film's_own_edges": {"r²SCAN+rVV10": {"top": {"ionisation_energy": 6.6, "electron_affinity": 3.9}, "bottom": {"ionisation_energy": 6.61, "electron_affinity": 3.91}, "gap": 2.7}, "one-shot HSE06": {"top": {"ionisation_energy": 7.29, "electron_affinity": 3.07}, "bottom": {"ionisation_energy": 7.31, "electron_affinity": 3.08}, "gap": 4.23}, "HSE06": {"top": {"ionisation_energy": 7.32, "electron_affinity": 3.47}, "bottom": {"ionisation_energy": 7.33, "electron_affinity": 3.49}, "gap": 3.84}}, "the_crystal's_edges": {"r²SCAN+rVV10": {"top": {"ionisation_energy": 6.58, "electron_affinity": 4.04}, "bottom": {"ionisation_energy": 6.59, "electron_affinity": 4.05}, "gap": 2.54}, "one-shot HSE06": {"top": {"ionisation_energy": 7.28, "electron_affinity": 3.22}, "bottom": {"ionisation_energy": 7.29, "electron_affinity": 3.23}, "gap": 4.06}, "HSE06": {"top": {"ionisation_energy": 7.31, "electron_affinity": 3.63}, "bottom": {"ionisation_energy": 7.32, "electron_affinity": 3.64}, "gap": 3.68}}, "change_in_the_crystal's_ionisation_energy_from_the_bare_film_as_the_faces'_mean": {"r²SCAN+rVV10": -1.58, "one-shot HSE06": -1.59, "HSE06": -1.64, "methods_agree_on_the_sign": "yes"}}, "r²SCAN+rVV10_structure": {"about": "Coordinations are Hoppe's effective ones, with their weighted bond lengths. An anion's charge is Bader's, with its hydrogens'. A face's anions are those down to 1.2 Å under its outer layer of cations.", "space_group_within_0.05_A": "P2_1/c", "its_cut_leaves_two_like_faces": true, "the_crystal": {"coordination": 6.0, "bond_A": 1.945, "bader_charge_e": 2.36, "anions": ["4 O on 3 cations at 1.95 Å, -1.18 e"]}, "layers_of_cations_from_the_top": {"coordination": [5.1, 6.0, 6.0, 6.0, 6.0, 5.1], "bond_A": [1.919, 1.942, 1.945, 1.945, 1.942, 1.919], "bader_charge_e": [2.31, 2.36, 2.36, 2.36, 2.36, 2.31]}, "spacings_between_them_A": [2.306, 2.325, 2.321, 2.325, 2.306], "their_changes_from_the_crystal's_percent": [-1.0, -0.1, -0.3, -0.1, -1.0], "each_face's_anions_and_any_foreign_ones_inside": {"top": ["2 O on 2 cations at 1.88 Å, -1.15 e", "2 O on 3 cations at 1.95 Å, -1.16 e", "2 OH2 on 1 cation at 2.20 Å, +0.01 e"], "bottom": ["2 O on 2 cations at 1.88 Å, -1.15 e", "2 O on 3 cations at 1.95 Å, -1.16 e", "2 OH2 on 1 cation at 2.20 Å, +0.01 e"]}, "cell_A": [[5.338, 0.0, 0.0], [0.0, 5.462, 0.0], [0.0, 0.0, 29.4]], "fractional_positions": {"H": "0.5336 0.8398 0.7618; 0.2169 0.3396 0.7618; 0.3035 0.9546 0.7364; 0.4469 0.4547 0.7364; 0.9468 0.9660 0.2636; 0.8035 0.4661 0.2636; 0.7165 0.0814 0.2383; 0.0338 0.5810 0.2382", "O": "0.4839 0.9806 0.7442; 0.2665 0.4805 0.7442; 0.7508 0.4140 0.7289; 0.9997 0.9140 0.7289; 0.7536 0.7808 0.6619; 0.9967 0.2809 0.6619; 0.2583 0.6538 0.6537; 0.4921 0.1538 0.6537; 0.2481 0.0280 0.5857; 0.5023 0.5280 0.5857; 0.7461 0.9065 0.5721; 0.0043 0.4066 0.5721; 0.7503 0.2743 0.5064; 0.0000 0.7743 0.5063; 0.2504 0.1466 0.4936; 0.5000 0.6467 0.4936; 0.2461 0.5144 0.4279; 0.5042 0.0144 0.4279; 0.7482 0.3927 0.4143; 0.0022 0.8928 0.4142; 0.7582 0.7669 0.3463; 0.9921 0.2670 0.3463; 0.2536 0.6398 0.3381; 0.4968 0.1399 0.3381; 0.2506 0.0066 0.2711; 0.4996 0.5066 0.2711; 0.9840 0.4401 0.2557; 0.7663 0.9401 0.2557", "Ti": "0.9781 0.6175 0.6970; 0.7723 0.1175 0.6970; 0.4917 0.8454 0.6186; 0.2587 0.3454 0.6186; 0.9946 0.0903 0.5395; 0.7558 0.5903 0.5395; 0.4946 0.3307 0.4605; 0.2557 0.8307 0.4605; 0.9917 0.5754 0.3814; 0.7586 0.0754 0.3814; 0.2722 0.3031 0.3030; 0.4781 0.8031 0.3030"}}, "run_times": ["a crystal's r²SCAN+rVV10 relaxation in VASP, with steps from PET-MAD, 2 runs (6 atoms): 218 to 370 s each on 8 vCPUs (AMD EPYC, Intel Xeon).", "a search of the faces with the learned potential PET-MAD, 5 runs (36 to 48 atoms): 166 to 312 s each on 16 vCPUs (AMD EPYC, Intel Xeon).", "a film's r²SCAN+rVV10 relaxation in VASP, with steps from PET-MAD, 4 runs (36 to 48 atoms): 544 to 1,392 s each on 16 vCPUs (AMD EPYC).", "relaxations with the learned potential PET-MAD (48 atoms): 38 s on 8 vCPUs (Intel Xeon).", "a film's single points in VASP, in r²SCAN+rVV10, r²SCAN, PBEsol and the LDA, with Bader's charges by critic2, 2 runs (36 to 48 atoms): 1,109 to 1,180 s each on 16 vCPUs (AMD EPYC).", "a film's one-shot HSE06 single point in VASP, after one in r²SCAN+rVV10, 2 runs (36 to 48 atoms): 437 to 684 s each on 16 vCPUs (AMD EPYC).", "a film's HSE06 single point in VASP, after one in r²SCAN+rVV10, 2 runs (36 to 48 atoms): 3,594 to 4,789 s each on 32 vCPUs (AMD EPYC).", "a crystal's single points in VASP, in r²SCAN+rVV10, r²SCAN, PBEsol and the LDA, with Bader's charges by critic2, 3 runs (6 atoms): 137 to 302 s each on 8 vCPUs (AMD EPYC).", "a crystal's one-shot HSE06 single point in VASP, after one in r²SCAN+rVV10, 3 runs (6 atoms): 66 to 351 s each on 8 vCPUs (AMD EPYC, Intel Xeon).", "a crystal's HSE06 single point in VASP, after one in r²SCAN+rVV10, 2 runs (6 atoms): 801 to 1,172 s each on 16 vCPUs (AMD EPYC).", "a crystal's HSE06 single point in VASP, after one in r²SCAN+rVV10 (6 atoms): 2,179 s on 32 vCPUs (AMD EPYC).", "a molecule's r²SCAN+rVV10 relaxation in VASP, and its single points in the other functionals (3 atoms): 457 s on 16 vCPUs (AMD EPYC)."]}